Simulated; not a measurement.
{"formula": "ScHfRu", "space_group": "Amm2", "property": "orbital make-up of the electronic states", "method": {"name": "r²SCAN, with Löwdin's projections of the states", "program": "our DFT code", "known_error": "In our tests on 61 crystals, our DFT code and VASP agreed within 0.05 eV on a centre and 1 point on a share nine times in ten, but another choice of orbitals often changes a share by 10 to 60% of itself, and typically moves a centre by 0.1 eV, or by 0.3 for an early metal's d and 0.7 for a metal's p."}, "notes": ["Our DFT code projects the states on free atoms' orbitals, made orthogonal by Löwdin's method, and our own script averages over energy, so counts and shares are approximate.", "A shell's centre is the mean energy of the middle 80% of its filled states, over all its element's atoms, and its marks are the means around their 10% and 90% points. Its count includes its share of the bonds, so a formally empty shell has one too.", "Energies are from the Fermi level, and states are counted down to −12 eV, or −17 for Sc 3d and Hf 5d. A shell may have gaps between its marks, so its centre is a mean and needn't be a level. Weight in a distant band can pull a mark far out, and the centre too.", "Densities of states are of both spins, and are converged to about 5%, except beside narrow peaks and in dips. Those at the Fermi level are averaged over about 0.1 eV, so beside a steep edge they take in its tail.", "The rest of the states lies in shells that aren't named, such as most elements' outer s, or in no orbital, as between the atoms. Most metals' empty p shells aren't projected on, so their neighbours' counts and shares take in part of that weight.", "The d shell of Sc is wide enough to take in part of the neighbours' states, so its weight in the filled states and at the Fermi level can be too high.", "These states are calculated without spin–orbit coupling, which would split Hf 5d."], "values": {"filled_shells": {"Sc 3d": {"electrons_per_atom": 1.8, "centre_eV": -1.63, "lower_mark_eV": -3.4, "upper_mark_eV": -0.3}, "Hf 5d": {"electrons_per_atom": 3.0, "centre_eV": -2.09, "lower_mark_eV": -3.8, "upper_mark_eV": -0.4}, "Ru 4d": {"electrons_per_atom": 7.4, "centre_eV": -2.37, "lower_mark_eV": -3.6, "upper_mark_eV": -1.2}}, "states_at_the_fermi_level_per_eV_per_atom": 0.61, "mean_states_per_eV_per_atom_in_ranges_from_the_fermi_level": {"−1.5 to 0 eV": 0.82, "−0.3 to 0 eV": 0.71, "0 to 0.3 eV": 0.54, "0 to 1.5 eV": 0.68}, "shares_at_the_fermi_level_percent": {"Hf 5d": 37, "Sc 3d": 31, "Ru 4d": 13, "the rest": 19}, "states_at_the_fermi_level_per_eV_per_atom_of_its_element": {"Sc 3d": 0.56, "Hf 5d": 0.69, "Ru 4d": 0.24}}, "structure": {"cell": {"a": 4.759, "b": 3.286, "c": 14.396}, "sites": [["Sc", "2a", 0, 0, 0], ["Sc", "2b", 0.5, 0, 0.1454], ["Hf", "2a", 0, 0, 0.2961], ["Hf", "2b", 0.5, 0, 0.4457], ["Ru", "2a", 0, 0, 0.6491], ["Ru", "2b", 0.5, 0, 0.804]], "relaxed_in": "r²SCAN", "starting_structure": "a calculated one from the Alexandria database"}, "ground_state": {"method": "r²SCAN", "program": "our DFT code", "energy_above_hull_meV_per_atom": 87, "magnetic_order": "none"}, "notes_on_the_results": {"notes": ["Within 1.5 eV of the Fermi level the density of states, per eV and atom and averaged over about 0.1 eV, is highest (1.32) at the upper end of that range. Within 1.5 eV of the Fermi level it is lowest (0.34) at +0.50 eV."]}, "run_times": {"this_property": ["Our DFT code, r²SCAN single point with density of states (6 atoms, 968 k-points, 5,600-point k-mesh for the density of states): 89 s on 16 vCPUs (Intel Xeon)."]}}